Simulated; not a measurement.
{"formula": "SrMoO4", "space_group": "I4_1/a", "property": "each d shell's own U and V, and the gap and moments with them", "method": {"name": "linear response for U and V in r²SCAN, starting from the crystal as relaxed in r²SCAN", "program": "dft", "settings": {"element": "Mo"}, "run_in": "r²SCAN+U+V", "as_run": ["The DFT code calculated U and V by linear response in r²SCAN, without spin and with no atom moved, and repeated that until they were self-consistent."], "by_quantity": ["band gap: r²SCAN with its own U and V"], "in_general": "U, the repulsion within a d shell, and V, that with the ligands' p shells, come from their occupations' response to shifted levels, self-consistently in r²SCAN, on the ground state's structure and magnetic order. A U belongs to its functional and orbitals, here the 2+ ions'. Gaps missed measured ones by 0.4 eV on average in chlorides, bromides and chalcogenides, and 1 in oxides. MnF₂'s is over 3 eV too narrow. The DFT code calculates the states, their responses and each U and V. Our own scripts take means, gaps and orbitals' shares from its outputs, and the middle of any V that it gives only as a range.", "caveats": ["U and V are calculated, but the orbitals on which they act were chosen here partly for giving gaps nearer to some measured ones, perhaps including this crystal's."]}, "notes": ["The DFT code calculated U and V by linear response in r²SCAN, without spin and with no atom moved, and repeated that until they were self-consistent."], "values": {"mean_U_by_linear_response_in_r²SCAN_in_eV": 3.36, "mean_V_to_the_ligands_by_linear_response_in_r²SCAN_in_eV": 1.4, "band_gap_by_r²SCAN+U+V_in_eV": 4.98, "band_gap_by_r²SCAN+U_with_its_own_U_and_no_V_in_eV": 4.3, "largest_moment_of_an_atom_by_r²SCAN+U+V_in_μB": 0}, "structure": {"origin_choice": 2, "cell": {"a": 5.411, "c": 11.987}, "sites": [["Sr", "4a", 0, 0.25, 0.125], ["Mo", "4b", 0, 0.25, 0.625], ["O", "16f", 0.138, 0.0137, 0.7065]], "relaxed_in": "r²SCAN", "starting_structure": "a measured one from the Crystallography Open Database"}, "notes_on_the_results": {"notes": ["U: Mo 3.36 eV. V: Mo–O 1.40 eV at 1.77 Å.", "Raising the d levels of one Mo atom drives electrons out of its shell at 0.416 per eV with the potential held, and at 0.160 once the other electrons have responded. U is roughly the difference of those two rates' reciprocals.", "Occupations of the natural d orbitals, out of 1: Mo, 3.81 electrons, 0.39 × 3, 0.36 × 2 of each spin.", "Band gap: U and V give 4.98 eV, the same U alone gives 4.30 eV, and plain r²SCAN gives 4.16 eV.", "Within 0.3 eV of the k-mesh's band edges, the valence band is 98% O p, and the conduction band 61% Mo d and 28% O p. Here d is counted on the 2+ ions' orbitals."]}, "run_times": {"this_calculation": ["r²SCAN+U+V self-consistent Hubbard parameters by DFPT with ground states and bands (12 atoms, 16 k-points, 16-point q-mesh): 2.0 min on 16 vCPUs (AMD EPYC)."]}}